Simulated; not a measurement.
{"formula": "Nb2CAs", "space_group": "P6_3/mmc", "property": "shifts of the vibrations at Γ with pressure", "method": {"name": "harmonic modes at Γ, from force constants by perturbation theory in r²SCAN, in cells with 2% less and more volume, with the shape and atoms relaxed", "program": "The DFT code, with our own scripts for the modes and their slopes", "known_error": "In our only test on a metal, Sb, the slope was nearly twice the measured one, while in 14 insulators without moments, half of 62 measured slopes, all under 10 cm⁻¹ per GPa, were met within 0.4."}, "notes": ["A Grüneisen parameter is −d ln ν/d ln V, and a slope is that times the frequency over the bulk modulus, both at zero pressure and 0 K.", "In our tests, two codes' Grüneisen parameters differed by up to 0.15 for lines above 170 cm⁻¹, and mostly by up to 0.4 for those from 90 to 150, and none under 90 was compared. For a line near 90 cm⁻¹ that pressure softens fast, they were −5.9 and −4.4.", "In our tests on 20 non-magnetic metals in r²SCAN, 1.5 times the k-points along each axis changed the highest line's Grüneisen parameter by 3% or less in 18, and by 10 and 14% in the other two.", "The k-points can move a metal's low modes far: in our tests a denser mesh raised one by half in one metal, and made a large imaginary one real in another."], "caution": "Some of these results are doubtful; see the notes after them.", "structure": {"cell": {"a": 3.344, "c": 11.877}, "sites": [["Nb", "4f", "1/3", "2/3", 0.5944], ["C", "2a", 0, 0, 0], ["As", "2c", "1/3", "2/3", 0.25]], "relaxed_in": "r²SCAN", "starting_structure": "a calculated one from the Materials Project"}, "values": {"highest_mode_slope_cm-1_per_GPa": 4.2, "highest_mode_gruneisen_parameter": 1.51, "least_gruneisen_parameter_of_modes_from_50_cm-1": 0.99, "modes": [{"frequency_cm-1": 113, "symmetry": "E2u", "allowed_in": "neither Raman nor infrared", "gruneisen_parameter": 2.0, "slope_cm-1_per_GPa": 1.1, "kinetic_energy_and_motion": "Nb 94%"}, {"frequency_cm-1": 133, "symmetry": "E2g", "allowed_in": "Raman", "gruneisen_parameter": 1.6, "slope_cm-1_per_GPa": 0.9, "kinetic_energy_and_motion": "As 65%, Nb 35%"}, {"frequency_cm-1": 157, "symmetry": "B2u", "allowed_in": "neither Raman nor infrared", "gruneisen_parameter": 1.7, "slope_cm-1_per_GPa": 1.2, "kinetic_energy_and_motion": "Nb 97%"}, {"frequency_cm-1": 193, "symmetry": "B1g", "allowed_in": "neither Raman nor infrared", "gruneisen_parameter": 0.99, "slope_cm-1_per_GPa": 0.9, "kinetic_energy_and_motion": "As 59%, Nb 41%"}, {"frequency_cm-1": 194, "symmetry": "E1g", "allowed_in": "Raman", "gruneisen_parameter": 1.95, "slope_cm-1_per_GPa": 1.8, "kinetic_energy_and_motion": "Nb 100%"}, {"frequency_cm-1": 205, "symmetry": "E1u", "allowed_in": "infrared", "gruneisen_parameter": 1.68, "slope_cm-1_per_GPa": 1.6, "kinetic_energy_and_motion": "As 72%, Nb 26%"}, {"frequency_cm-1": 235, "symmetry": "E2g", "allowed_in": "Raman", "gruneisen_parameter": 1.68, "slope_cm-1_per_GPa": 1.8, "kinetic_energy_and_motion": "Nb 65%, As 35%"}, {"frequency_cm-1": 252, "symmetry": "A2u", "allowed_in": "infrared", "gruneisen_parameter": 2.31, "slope_cm-1_per_GPa": 2.7, "kinetic_energy_and_motion": "As 71%, Nb 29%"}, {"frequency_cm-1": 276, "symmetry": "A1g", "allowed_in": "Raman", "gruneisen_parameter": 1.51, "slope_cm-1_per_GPa": 1.9, "kinetic_energy_and_motion": "Nb 100%"}, {"frequency_cm-1": 281, "symmetry": "B1g", "allowed_in": "neither Raman nor infrared", "gruneisen_parameter": 2.55, "slope_cm-1_per_GPa": 3.3, "kinetic_energy_and_motion": "Nb 59%, As 41%"}, {"frequency_cm-1": 529, "symmetry": "A2u", "allowed_in": "infrared", "gruneisen_parameter": 1.15, "slope_cm-1_per_GPa": 2.8, "kinetic_energy_and_motion": "C 96%; stretches Nb–C"}, {"frequency_cm-1": 533, "symmetry": "B2u", "allowed_in": "neither Raman nor infrared", "gruneisen_parameter": 1.09, "slope_cm-1_per_GPa": 2.7, "kinetic_energy_and_motion": "C 97%; stretches Nb–C"}, {"frequency_cm-1": 590, "symmetry": "E1u", "allowed_in": "infrared", "gruneisen_parameter": 1.5, "slope_cm-1_per_GPa": 4.1, "kinetic_energy_and_motion": "C 94%; stretches Nb–C"}, {"frequency_cm-1": 598, "symmetry": "E2u", "allowed_in": "neither Raman nor infrared", "gruneisen_parameter": 1.51, "slope_cm-1_per_GPa": 4.2, "kinetic_energy_and_motion": "C 94%; stretches Nb–C"}], "bulk_modulus_GPa": 215, "percent_change_of_axes_for_1_percent_of_volume": {"a": 0.37, "c": 0.27}}, "measured": ["Measured: bulk modulus 224 GPa (295 K, synchrotron X-ray diffraction in a diamond anvil cell to 41 GPa).", "Measured: bulk modulus 224 GPa (MAX phase)."], "ground_state": {"method": "r²SCAN", "program": "dft", "energy_above_hull_meV_per_atom": 0, "magnetic_order": "none"}, "notes_on_the_results": {"notes": ["If it's really a metal, free electrons largely hide the infrared lines.", "A separate calculation of its harmonic spectrum, by frozen waves, found no imaginary mode at its own wavevectors."]}, "run_times": {"this_property": ["r²SCAN relaxation in a fixed cell, 5 runs (8 atoms, 1,125 k-points): from 7 s (2 steps) to 10 s (3 steps) on 16 vCPUs (AMD EPYC), summing to 44 s.", "r²SCAN DFPT Γ-point phonons with their ground state, 3 runs (8 atoms, 1,125 k-points): 4.5 to 5.1 min each on 16 vCPUs (AMD EPYC), summing to 15 min.", "Together these used 4.1 vCPU-hours."]}}